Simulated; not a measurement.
{"step": "CH3CH2CH2C* → CH3CH2CHC* + H*", "face": "W(110)", "about": "Part of a network of reactions for the thermal atomic layer deposition of W on itself. The slab was cut from the crystal at rev-vdW-DF2's lattice (a = 3.172 Å), and is 6.7 Å thick, with its lowest 50% of atoms held. In rev-vdW-DF2's tests of this slab with Cl, CO and an adatom, a finer k-mesh than the energies' moved an energy of adsorption by up to 0.04 eV (2.1%), a wider cell (where the site was the same) by 0.010 eV (0.5%), and more held layers by 0.02 eV (0.8%), where the percentages are of those energies' mean size.", "method": "Plane-wave PAW DFT in our DFT code. rev-vdW-DF2 made the structures and vibrations, from starts that learned potentials proposed, and r²SCAN+rVV10, optB88-vdW and RPBE are single points on those structures. optB88-vdW is close kin to rev-vdW-DF2, so their agreement shows little, and RPBE has no dispersion, so it binds large fragments too weakly. A star marks what is adsorbed. Each fragment is alone in its cell on a clean face, where a film that grows is crowded and rough. Energies are electronic, with no zero-point energy unless they say so. The slab is W64, with its lowest 32 atoms held, in a cell of 1.14 nm² by 25 Å, with a dipole correction. Its k-mesh is 3×3 for structures and 3×3 for energies, which are extrapolated from a Gaussian smearing of 0.2 eV. Each energy had a search for lower electronic states. rev-vdW-DF2's also tested for a magnet, and the other methods have spin only where it found one. Wavenumbers are with the slab held still, so by the reduced mass the stretch of a bond to one of its atoms is too low, by up to about half where that atom is much the lighter. Reactants and products are each at their lowest found, and apart, from runs that aren't among those timed here. Atoms count as bonded within 1.22 times the sum of their covalent radii plus 0.1 Å, and hollows of different stacking aren't told apart.", "search": "The learned potential PET-MAD began 18 scans and 40 guesses with the bonds half made, and refined the lowest, which it also tried at 24 other places. Another learned potential climbed from 32 copies of the lowest tops. DFT tried 4 of the lowest paths, and a lower one may exist. Moves between sites and conformers are taken to be faster than the step. One calculator jumped between all these structures, which is the likely cause of any warning on its trajectory's energy.", "known_errors": ["Against 15 barriers of small molecules on Ru, Rh, Ir and NiAl, derived from measurements (three are those of functionals that match molecular beams, one of them RPBE), the mean absolute error was 0.41 eV (46% of the mean size) in rev-vdW-DF2, 0.50 (55%) in r²SCAN+rVV10, 0.35 (39%) in optB88-vdW and 0.16 (18%) in RPBE. On average rev-vdW-DF2 put the 7 from the gas 0.56 eV (77%) too low, the 5 splittings on the surface 0.29 eV (31%) too low and the 3 recombinations 0.28 eV (22%) too high. In rev-vdW-DF2, 29 differences between them of over 0.2 eV (0.87 on average) were 58% off, and 86% had the right sign. So rev-vdW-DF2 missed our pass mark (0.2 eV and 25%, with differences under 50% off and 85% right in sign). RPBE met it. Trends between faces are barely tested. No measured case had a halogen, a precursor or a large ligand, or was on Mo or a silicide.", "A random 162 steps were searched again on PET-MAD alone, about three times as hard and from another seed. In rev-vdW-DF2 its top was over 0.1 eV lower (about 14% of a typical barrier) in 24, and that much higher in 11. Only 10 of the lower ones were converged saddles that lead to the products, and those were at most 0.5 eV lower.", "As a test of the program alone, VASP made r²SCAN+rVV10 single points on the same structures for 1099 steps of smaller fragments without spin. Its barriers differed from our DFT code's by a mean 0.004 eV (0.6% of their mean size), and by at most 0.03."], "outcome": "The top is a saddle that was converged on DFT's forces, with a negative curvature along its mode. DFT relaxations from its two sides gave the structures before and after it. Those could stop at 0.05 eV/Å, so either may be a shelf and no true minimum.", "top_above_the_reactants_eV": {"rev-vdW-DF2": 0.43, "r²SCAN+rVV10": 0.45, "optB88-vdW": 0.49, "RPBE": 0.53, "range": "0.10 eV, 21% of their mean size (0.06 eV without RPBE)"}, "reaction_energy_eV": {"rev-vdW-DF2": -0.17, "r²SCAN+rVV10": -0.28, "optB88-vdW": -0.07, "RPBE": 0.0, "range": "0.28 eV, 215% of their mean size (0.21 eV without RPBE)", "signs": "too near zero to tell"}, "rates": {"about": "By transition-state theory, at kT/h over the highest in free energy of the top and the two sides, with no tunnelling, diffusion or count of equivalent paths. Where two fragments meet, a constant is per site, and is to be multiplied by both coverages. The adsorbate's atoms vibrate harmonically on a rigid slab, with imaginary modes and those under 50 cm⁻¹ raised to that, which understates the entropy of what is loosely bound.", "°C": [200, 300, 400], "forward": {"rev-vdW-DF2_zero_point_change_to_the_top_eV": -0.14, "rev-vdW-DF2_prefactor_over_the_top_at_300_°C_per_s": "4.9e+12", "log10_rate_constant_per_s": {"rev-vdW-DF2": [9.6, 10.2, 10.6], "r²SCAN+rVV10": [9.4, 10.0, 10.4], "optB88-vdW": [8.9, 9.6, 10.1], "RPBE": [8.5, 9.3, 9.9], "range": [1.1, 0.9, 0.7], "range_without_RPBE": [0.7, 0.6, 0.5]}}, "backward": {"rev-vdW-DF2_zero_point_change_to_the_top_eV": 0.02, "rev-vdW-DF2_prefactor_over_the_top_at_300_°C_per_s": "1.3e+13", "log10_rate_constant_per_s": {"rev-vdW-DF2": [6.5, 7.7, 8.5], "r²SCAN+rVV10": [5.0, 6.5, 7.5], "optB88-vdW": [6.8, 8.0, 8.8], "RPBE": [7.2, 8.3, 9.0], "range": [2.2, 1.8, 1.5], "range_without_RPBE": [1.8, 1.5, 1.3]}}}, "in_rev-vdW-DF2": {"apart": {"CH3CH2CH2C*": "C to 4 W", "CH3CH2CHC*": "C to 3 W; C to 2 W; H to 1 W", "H*": "H to 3 W"}, "along_the_path": {"before": {"eV_against_the_top_on_the_structures_mesh": -0.4, "parting_C2–H3_Å": 1.11, "bonded": "C to 4 W"}, "top": {"eV_against_the_top_on_the_structures_mesh": 0.0, "parting_C2–H3_Å": 1.56, "bonded": "C to 3 W; C to 1 W; H to 1 W"}, "after": {"eV_against_the_top_on_the_structures_mesh": -0.57, "parting_C2–H3_Å": 2.78, "bonded": "C to 3 W; C to 1 W; H to 3 W"}}, "at_the_top": {"bonds_to_the_slab_Å": {"C1–W(s)": [2.1, 2.16, 2.17], "C2–W(s)": [2.4], "H3–W(s)": [1.82]}, "own_bonds_Å": {"C1–C2": 1.44, "C2–C5": 1.52, "C5–C8": 1.52}, "bader_charge_e": -1.1, "bader_charges_e": {"C1": -0.93, "C2": -0.08, "C5": 0.06, "C8": 0.03}, "work_function_eV": {"clean": 5.02, "with_it": 4.47}, "d_band_centre_of_the_bonded_atoms_when_clean_eV": 0.0, "largest_move_of_a_slab_atom_Å": 0.1, "wavenumbers_cm-1": "891i 65 79 137 196 212 241 356 466 467 561 681 754 871 1000 1004 1059 1064 1181 1209 1287 1304 1357 1379 1437 1443 1723 2654 2938 2950 2971 3005 3017", "structure_Å": "C1 0.00 0.00 1.36; C2 -0.99 -0.35 2.35; H3 -2.25 -1.00 1.69; H4 -0.74 -1.21 3.00; C5 -1.76 0.74 3.06; H6 -2.20 1.45 2.31; H7 -2.63 0.32 3.59; C8 -0.87 1.55 4.00; H9 -1.45 2.33 4.52; H10 -0.06 2.04 3.44; H11 -0.42 0.90 4.76; W(s) -1.39 -1.06 0.08; W(s) 1.41 -1.03 0.07; W(s) 0.47 1.57 0.05"}}, "run_times": ["a search for a fragment's poses with the learned potential PET-MAD (75 atoms): 299 s on 16 vCPUs (Intel Xeon).", "a search for a step's saddles with the learned potential PET-MAD (75 atoms): 503 s on 16 vCPUs (Intel Xeon).", "rev-vdW-DF2 search for a saddle and its ends in our DFT code, with the learned potential PET-MAD choosing the steps, 2 runs (75 atoms): 807 to 1,107 s each on 16 vCPUs (AMD EPYC).", "rev-vdW-DF2 relaxation of a slab in our DFT code (64 atoms): 78 s on 16 vCPUs (Intel Xeon).", "rev-vdW-DF2 single point on a slab in our DFT code, with a search for lower electronic states, 3 runs (64 to 75 atoms): 122 to 345 s each on 16 vCPUs (AMD EPYC, Intel Xeon).", "r²SCAN+rVV10 single point on a slab in our DFT code, with a search for lower electronic states, 2 runs (64 to 75 atoms): 151 to 225 s each on 16 vCPUs (AMD EPYC, Intel Xeon).", "optB88-vdW single point on a slab in our DFT code, with a search for lower electronic states, 2 runs (64 to 75 atoms): 45 to 86 s each on 16 vCPUs (AMD EPYC, Intel Xeon).", "RPBE single point on a slab in our DFT code, with a search for lower electronic states, 2 runs (64 to 75 atoms): 29 to 42 s each on 16 vCPUs (AMD EPYC).", "searches for saddles and their ends with a learned potential, and not DFT (75 atoms): 29 s on one shared H100.", "rev-vdW-DF2 force constants of an adsorbate by finite differences in our DFT code, 2 runs (75 atoms): 1,118 to 6,089 s each on 16 vCPUs (AMD EPYC, Intel Xeon)."]}